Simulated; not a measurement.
{"material": "amorphous Si₅₀H₃₈C₁₂ at 1.749 g/cm³", "family": "covalent amorphous films", "design": {"base": "Si", "second": "H", "second_percent": 38, "third": "C", "third_percent": 12, "fourth": null, "fourth_percent": 0, "packing": 81}, "nominal_atomic_percent": {"C": 12.0, "H": 38.0, "Si": 50.0}, "method": "One cell of this glass, which learned potentials quenched from the melt and DFT then relaxed. One cell's values scatter about the glass's. Springs hindered gas molecules from forming while it was hot, and where there is Si they also hinder any O from bonding to C or H. The density is an input. So fast a quench leaves far more dangling bonds than a real film has, and the composition may really crystallise or unmix. VASP then calculated the cells in r²SCAN+rVV10 at one k-point, without spin. A cell counts as relaxed if no force is over 0.15 eV/Å. A learned potential proposes how the ions follow a strain or a field, and directions in which it slides are pinned. That can leave one cell's modulus a fifth too high. The moduli are Voigt's averages, an upper bound. Neighbours are counted within 0.4 Å of the sum of their covalent radii but not across four-membered rings, and their means are over the atoms other than hydrogen. The mean bond length averages each kind of bond's median, and leaves out bonds to hydrogen. The formation energy is from the elements' crystals and molecules, whose runs had their own cutoff and k-meshes, with no correction. The electrons' responses are plain r²SCAN's. The spectrum is of independent electrons on a finer mesh, with the empty bands raised by HSE06's shift. The index is at 633 nm, from ε∞ in a finite field, with that spectrum's dispersion. A defect's absorption can pull a cell's index below √ε∞.", "check_against_measurements": {"summary": "Against measurements on deposited films, at their measured densities, this method's mean error, and its root-mean-square error in a change, were: Young's modulus 15% high and 31% (9 cases, and 4 with no value); index 31% high and 76% (10 cases, and 7 with no value); dielectric constant κ 4% low and 23% (13 cases, and 1 with no value). Over amorphous materials of all sorts, they were 1% high and 2% for 50 bond lengths, and 1% high and 13% for 53 coordination numbers. The index did no better than predicting no change. No formation energy or thermal conductivity was compared.", "properties": {"Young's modulus": {"bar": "missed, with an error in a change of 31%, against a bar of 22% and 143% for predicting no change", "least_change_taken_as_resolved": "37%"}, "dielectric constant κ": {"bar": "missed, with an error in a change of 23%, against a bar of 15% and 40% for predicting no change", "least_change_taken_as_resolved": "27%"}, "mean bond length": {"bar": "missed, with an error in a change of 2.7% among films, against a bar of 2% and 22% for predicting no change", "least_change_taken_as_resolved": "4%"}, "mean coordination number": {"bar": "missed, with an error in a change of 13% (15% among films), against a bar of 10% and 69% for predicting no change", "least_change_taken_as_resolved": "17%"}}, "failed": {"refractive index": "an error in a change of 76%, against a bar of 3.5% and 18% for predicting no change"}}, "caution": "Some of these results are doubtful; see the notes after them.", "atoms_in_the_cell": {"C": 17, "H": 52, "Si": 69}, "density_g_per_cm3": 1.749, "youngs_modulus_gpa": 53.295, "mean_coordination": 4.0, "mean_bond_length_angstrom": 2.293, "formation_energy_ev_per_atom": 0.099, "pressure_gpa": -0.223, "bulk_modulus_gpa": 34.249, "shear_modulus_gpa": 21.479, "electronic_dielectric_constant": 9.198, "hse06_gap_between_levels_at_gamma_ev": 0.729, "failures": [], "structure_from_the_learned_potential": {"cubic_cell_side_angstrom": 12.772, "positions_angstrom": {"C": [[10.201, 12.345, 1.929], [6.44, 7.372, 4.573], [5.407, 1.473, 5.467], [5.496, 0.197, 6.312], [9.988, 12.262, 11.534], [2.144, 12.677, 5.239], [2.336, 12.362, 6.719], [4.151, 4.505, 5.112], [3.098, 9.438, 5.161], [7.764, 3.675, 7.672], [5.81, 11.735, 5.465], [6.516, 1.667, 4.444], [9.089, 0.278, 6.7], [5.271, 8.702, 7.674], [8.79, 4.628, 4.244], [4.366, 11.462, 8.821], [8.986, 9.722, 5.075]], "H": [[9.157, 12.351, 5.867], [5.464, 8.908, 6.625], [1.161, 12.356, 4.891], [2.036, 9.653, 5.043], [8.259, 2.945, 7.033], [7.506, 1.684, 4.899], [7.204, 7.092, 3.849], [9.272, 5.197, 5.04], [3.222, 8.418, 5.512], [9.93, 10.026, 5.527], [7.441, 4.512, 7.051], [8.152, 0.819, 6.626], [12.399, 11.628, 7.7], [6.319, 0.32, 7.031], [5.471, 6.998, 4.244], [8.81, 10.32, 4.181], [4.242, 5.508, 5.528], [9.139, 12.146, 2.095], [3.441, 10.863, 8.81], [9.121, 5.009, 3.277], [6.39, 2.615, 3.92], [0.893, 4.076, 1.916], [2.14, 11.302, 6.9], [5.834, 10.822, 6.058], [9.062, 3.577, 4.325], [9.057, 8.672, 4.796], [12.479, 1.378, 4.835], [4.208, 8.465, 7.784], [5.842, 7.813, 7.946], [6.4, 8.456, 4.643], [6.786, 11.828, 4.986], [1.578, 0.124, 7.303], [2.226, 0.977, 5.047], [11.365, 3.176, 3.723], [10.722, 11.385, 1.924], [3.518, 3.925, 5.785], [7.709, 4.731, 4.32], [3.537, 10.121, 5.881], [5.392, 2.325, 6.149], [5.144, 4.062, 5.092], [8.167, 9.856, 5.783], [9.912, 0.994, 6.616], [6.885, 3.211, 8.121], [5.074, 11.596, 4.671], [4.967, 5.056, 7.687], [2.885, 12.178, 4.615], [10.578, 0.158, 2.769], [6.692, 6.951, 5.547], [6.511, 0.885, 3.684], [6.848, 9.87, 2.825], [4.448, 1.501, 4.936], [3.603, 9.55, 4.202]], "Si": [[11.81, 9.195, 3.153], [4.022, 0.021, 7.475], [5.9, 10.083, 1.694], [11.719, 11.735, 10.785], [11.308, 11.116, 8.579], [12.618, 1.446, 12.736], [5.312, 4.839, 10.846], [1.977, 6.543, 3.783], [10.422, 0.512, 0.328], [11.963, 6.272, 9.061], [8.391, 6.388, 9.974], [9.239, 12.163, 8.342], [5.144, 4.62, 1.688], [12.556, 3.579, 11.742], [1.376, 8.42, 11.311], [8.071, 10.29, 9.112], [10.946, 8.855, 8.159], [1.734, 4.935, 11.803], [10.732, 4.462, 0.143], [12.424, 2.726, 9.554], [10.58, 8.939, 12.09], [0.058, 7.774, 7.346], [3.834, 4.248, 12.543], [2.244, 11.88, 1.548], [6.52, 12.628, 11.436], [2.184, 7.991, 1.966], [0.436, 0.744, 10.582], [4.41, 8.312, 1.29], [6.34, 6.887, 11.222], [0.403, 6.325, 5.535], [12.386, 6.892, 3.439], [2.797, 1.273, 10.468], [9.035, 10.571, 11.462], [6.854, 2.892, 1.106], [0.795, 9.954, 1.646], [1.747, 1.366, 1.311], [8.269, 7.158, 0.984], [7.159, 3.824, 11.783], [9.284, 2.604, 0.421], [12.766, 4.165, 6.352], [5.578, 9.06, 10.932], [12.612, 2.808, 4.45], [8.737, 0.436, 10.412], [3.492, 1.977, 12.596], [8.792, 5.543, 12.216], [3.542, 9.065, 12.015], [3.388, 4.641, 3.404], [1.307, 7.29, 9.241], [6.869, 10.449, 12.338], [5.693, 10.087, 8.87], [4.611, 11.973, 1.673], [4.365, 12.357, 10.482], [10.321, 8.133, 1.494], [8.92, 2.714, 10.779], [8.727, 8.154, 8.255], [5.559, 1.023, 0.499], [3.473, 11.328, 12.407], [8.974, 4.28, 8.981], [1.006, 6.815, 0.226], [10.416, 7.63, 10.16], [1.38, 3.418, 8.129], [11.208, 4.218, 8.196], [6.026, 6.672, 0.902], [2.238, 5.191, 9.451], [12.667, 10.017, 12.123], [4.353, 4.355, 8.846], [3.419, 2.215, 8.421], [11.705, 6.237, 1.315], [1.593, 3.147, 2.864]]}}, "structure_relaxed_by_dft": {"cubic_cell_side_angstrom": 12.772, "positions_angstrom": {"C": [[10.22, 12.269, 1.912], [6.364, 7.337, 4.565], [5.404, 1.495, 5.483], [5.504, 0.222, 6.334], [10.005, 12.247, 11.514], [2.149, 12.728, 5.251], [2.338, 12.352, 6.72], [4.14, 4.478, 5.151], [3.124, 9.501, 5.085], [7.735, 3.639, 7.698], [5.831, 11.759, 5.494], [6.507, 1.685, 4.447], [9.093, 0.317, 6.688], [5.25, 8.714, 7.614], [8.835, 4.625, 4.315], [4.372, 11.477, 8.824], [8.871, 9.752, 5.129]], "H": [[9.202, 12.398, 5.848], [5.422, 8.929, 6.56], [1.173, 12.397, 4.879], [2.07, 9.733, 4.912], [8.23, 2.933, 7.027], [7.506, 1.693, 4.889], [7.121, 7.024, 3.845], [9.303, 5.256, 5.074], [3.208, 8.486, 5.471], [9.794, 10.121, 5.577], [7.359, 4.473, 7.096], [8.146, 0.842, 6.585], [12.376, 11.585, 7.667], [6.324, 0.358, 7.06], [5.382, 6.987, 4.241], [8.678, 10.298, 4.203], [4.148, 5.467, 5.615], [9.157, 12.031, 2.048], [3.439, 10.88, 8.829], [9.173, 4.94, 3.325], [6.376, 2.639, 3.928], [0.953, 4.081, 1.823], [2.16, 11.281, 6.863], [5.858, 10.847, 6.093], [9.124, 3.585, 4.473], [8.995, 8.692, 4.902], [12.454, 1.403, 4.674], [4.183, 8.488, 7.742], [5.813, 7.811, 7.872], [6.358, 8.425, 4.616], [6.81, 11.859, 5.017], [1.57, 0.078, 7.331], [2.201, 1.042, 5.106], [11.414, 3.293, 3.638], [10.773, 11.324, 1.895], [3.528, 3.823, 5.78], [7.75, 4.715, 4.378], [3.544, 10.199, 5.804], [5.394, 2.352, 6.164], [5.163, 4.101, 5.145], [8.036, 9.886, 5.821], [9.906, 1.051, 6.639], [6.882, 3.139, 8.171], [5.095, 11.612, 4.696], [4.993, 5.028, 7.702], [2.914, 12.278, 4.613], [10.559, 0.07, 2.782], [6.603, 6.925, 5.547], [6.484, 0.901, 3.684], [6.857, 9.856, 2.8], [4.44, 1.515, 4.957], [3.674, 9.575, 4.144]], "Si": [[11.809, 9.191, 3.213], [4.014, 0.033, 7.48], [5.906, 10.101, 1.677], [11.737, 11.711, 10.766], [11.288, 11.106, 8.572], [12.623, 1.452, 12.728], [5.302, 4.803, 10.835], [1.987, 6.534, 3.77], [10.437, 0.474, 0.329], [12.004, 6.184, 9.149], [8.387, 6.385, 9.984], [9.226, 12.173, 8.322], [5.176, 4.661, 1.686], [12.538, 3.584, 11.742], [1.413, 8.406, 11.321], [8.059, 10.311, 9.082], [10.954, 8.845, 8.178], [1.737, 4.919, 11.805], [10.732, 4.446, 0.171], [12.387, 2.7, 9.573], [10.574, 8.912, 12.053], [0.005, 7.677, 7.407], [3.837, 4.255, 12.561], [2.225, 11.861, 1.536], [6.537, 12.647, 11.422], [2.246, 7.992, 1.976], [0.442, 0.724, 10.581], [4.44, 8.324, 1.247], [6.294, 6.864, 11.137], [0.423, 6.318, 5.55], [12.423, 6.857, 3.446], [2.787, 1.279, 10.468], [9.028, 10.553, 11.419], [6.85, 2.894, 1.092], [0.776, 9.893, 1.661], [1.742, 1.354, 1.312], [8.354, 7.122, 1.083], [7.177, 3.872, 11.79], [9.306, 2.568, 0.439], [0.007, 4.138, 6.342], [5.581, 9.055, 10.88], [12.633, 2.851, 4.378], [8.743, 0.443, 10.408], [3.483, 1.979, 12.592], [8.849, 5.591, 12.234], [3.573, 9.103, 11.993], [3.42, 4.639, 3.414], [1.316, 7.275, 9.264], [6.867, 10.443, 12.311], [5.692, 10.092, 8.824], [4.605, 11.985, 1.716], [4.38, 12.382, 10.483], [10.415, 8.133, 1.504], [8.916, 2.722, 10.795], [8.739, 8.157, 8.29], [5.54, 1.001, 0.489], [3.5, 11.361, 12.417], [8.964, 4.273, 8.986], [1.048, 6.806, 0.253], [10.473, 7.599, 10.158], [1.355, 3.413, 8.144], [11.207, 4.186, 8.185], [6.066, 6.708, 0.828], [2.234, 5.17, 9.454], [12.68, 9.986, 12.125], [4.344, 4.331, 8.843], [3.395, 2.213, 8.415], [11.734, 6.202, 1.34], [1.626, 3.173, 2.817]]}}, "notes_on_the_results": {"known_limit": "A later test found that the cells of amorphous Si₅₀H₃₈C₁₂ at 1.749 g/cm³ (a packing of 81) have partly unmixed. On average, Si is 93% of the atoms in a cell's richer half and 20% in the other, where a random mix would give about 57% and 43%. The means over the cells may therefore depend on their size, and needn't be a uniform film's. "}, "run_times": ["melt and quenches on learned NEPs in LAMMPS, and an anneal on PET-MAD-S 1.6, 6 runs (136 to 138 atoms): 4,383 to 6,605 s each on 4 vCPUs (AMD EPYC, Intel Xeon).", "r²SCAN+rVV10 relaxation in VASP, 4 runs (136 to 138 atoms): 490 to 1,018 s each on 16 vCPUs (AMD EPYC).", "r²SCAN response to a field in VASP, with no result: 166 s on 16 vCPUs (AMD EPYC).", "r²SCAN+rVV10 elastic constants in VASP, 4 runs (136 to 138 atoms): 862 to 1,173 s each on 16 vCPUs (AMD EPYC, Intel Xeon).", "HSE06 levels in VASP, 3 runs (136 to 138 atoms): 111 to 164 s each on 16 vCPUs (AMD EPYC).", "r²SCAN optical spectrum in VASP, 3 runs (136 to 138 atoms): 745 to 926 s each on 16 vCPUs (AMD EPYC).", "r²SCAN response to a field in VASP, 2 runs (136 to 138 atoms): 2,534 to 2,634 s each on 16 vCPUs (AMD EPYC).", "r²SCAN+rVV10 force constants in VASP, 2 runs (136 to 138 atoms): 581 to 1,079 s each on 16 vCPUs (AMD EPYC, Intel Xeon)."]}